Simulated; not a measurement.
{"formula": "CaPd3B", "space_group": "Cmcm", "property": "relaxed structure and formation energy", "method": {"name": "r²SCAN", "program": "dft", "known_error": "On alloys and other crystals with few anions or none in our tests, it missed measured formation enthalpies by 0.05 eV per atom and volumes by 1.5% on average. Its competing phases and elements may have used any of our builds. Put on one zero, their energies agreed within 0.13 meV per atom in nine of ten, but about one magnetic run in fifty ended in another state."}, "notes": ["The hull is built from a list of measured and predicted phases of these elements, in the same method. Most of those were relaxed by a learned potential and then loosely by DFT, which in a few left the potential's cell as it was.", "In our tests the cohesive energies of 22 transition metals missed by 0.4 eV per atom on average, and a compound carries its elements' errors in proportion.", "The states at the Fermi level are averaged over about 0.1 eV.", "A label such as Pd1 counts that element's sites, in the structure's order.", "The formation energy is relative to fcc Ca, fcc Pd (ferromagnetic in r²SCAN, unlike the real metal; the moments lower that metal by about 10 meV per Pd atom) and α-rhombohedral B."], "structure": {"cell": {"a": 5.887, "b": 6.229, "c": 8.526}, "sites": [["Ca", "4c", 0, 0.4819, 0.25], ["Pd", "4c", 0, 0.9601, 0.25], ["Pd", "8d", 0.25, 0.25, 0], ["B", "4a", 0, 0, 0]], "relaxed_in": "r²SCAN", "before_relaxation": {"source": "a calculated one from the Alexandria database", "space_group": "Cmcm", "cell": {"a": 5.958, "b": 6.233, "c": 8.621}, "sites": [["Ca", "4c", 0, 0.4845, 0.25], ["Pd", "4c", 0, 0.9671, 0.25], ["Pd", "8d", 0.25, 0.25, 0], ["B", "4a", 0, 0, 0]]}}, "values": {"formation_energy_eV_per_atom": -0.563, "energy_above_hull_meV_per_atom": 87, "cohesive_energy_eV_per_atom": 4.68, "band_gap_eV": 0.0, "states_at_fermi_level_per_eV_per_atom": 0.49, "unenhanced_sommerfeld_coefficient_mJ_per_K2_per_mol_of_atoms": 1.15, "density_g_per_cm3": 7.86, "volume_Å3_per_atom": 15.63, "magnetic_order": "none", "dimensions_of_bonding": 3, "is_polar": false, "nearest_neighbours_Å": {"Pd–B": 2.14, "Ca–Pd": 2.95}, "neighbours": {"Ca": "12 Pd at 2.95 to 3.25 Å", "Pd1": "2 B at 2.15 Å (167° apart), 8 Pd (4 at 2.90 and 4 at 3.16 Å) and 4 Ca (2 at 2.95, 1 at 2.98 and 1 at 3.25 Å)", "Pd2": "2 B at 2.14 Å (180° apart), 4 Pd (2 at 2.90 and 2 at 2.94 Å) and 4 Ca (2 at 2.97 and 2 at 3.08 Å)", "B": "6 Pd (4 at 2.14 and 2 at 2.15 Å) [BPd₆ octahedron, angles 85 to 95°]"}, "lowest_mixture_of_other_formulas": [{"formula": "Ca2Pd6B", "space_group": "Fm-3m", "share_of_atoms": 0.836, "formation_energy_eV_per_atom": -0.699, "structure_is_from": "Alexandria"}, {"formula": "CaB6", "space_group": "Pm-3m", "share_of_atoms": 0.1, "formation_energy_eV_per_atom": -0.477, "structure_is_from": "the Materials Project"}, {"formula": "Pd2B", "space_group": "Pnnm", "share_of_atoms": 0.064, "formation_energy_eV_per_atom": -0.277, "structure_is_from": "the Materials Project"}], "energy_above_that_mixture_meV_per_atom": 87}, "notes_on_the_results": {"notes": ["DFT reaches this structure both by itself and after a learned potential has taken the relaxation's first steps. No distortion of lower symmetry was looked for, except any that an order of spins or orbitals brings, so the crystal may be unstable against one.", "Another structure of this formula, one from the Materials Project in space group Pm-3m, lies 4 meV per atom above the crystal, which counts as a tie, and has nearly the same volume.", "No lower state came from starting with parallel spins."]}, "run_times": {"relaxation_and_ground_state": ["The learned potential PET-MAD, first guess at the structure, which DFT may not use (10 atoms): 14 s on 4 vCPUs (AMD EPYC).", "r²SCAN single point, 6 runs (10 atoms): from 13 s (192 k-points, light settings) to 35 s (576 k-points) on 4 vCPUs (Intel Xeon), summing to 2.1 min.", "r²SCAN relaxation, 2 runs (10 atoms): 18 s (576 k-points, 4 steps) and 31 s (288 k-points, 8 steps) on 16 vCPUs (Intel Xeon).", "r²SCAN relaxation (10 atoms, 100 k-points, 4 steps): 19 s on 4 vCPUs (Intel Xeon).", "r²SCAN single point with band energies (10 atoms, 300 k-points, bands at 267 k-points): 12 s on 16 vCPUs (Intel Xeon).", "Together these used 27 vCPU-minutes."]}}